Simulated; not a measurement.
{"formula": "Fe5Pt4Au", "space_group": "P4/mmm", "property": "magnetic moments under pressure", "method": {"name": "r²SCAN, from cells of slightly less and more volume with the shape and atoms relaxed, at 0 K", "program": "dft", "known_error": "In our tests of r²SCAN on three strongly magnetic metals, the net moment's fall with pressure was within 12% of the measured one in two of them, but three times too small in YFe₂, and in 29 crystals whose d ln m/d ln V was 1 or more, another meta-GGA found no magnetic order in half, and typically differed by a factor of two in the rest."}, "notes": ["The values leave out spin–orbit coupling.", "The remaining notes are on the crystal's structure and ground state.", "r²SCAN puts the magnetic metals Cr, Fe and Co too low in energy beside many of their compounds, so one that has been made can seem unstable, most of all where that element is among its competing phases.", "r²SCAN can give a metal moments that are too large, or that the real one lacks, and can choose the wrong order."], "caution": "The crystal's structure or ground state is in some doubt; see the notes after the results.", "structure": {"cell": {"a": 2.736, "c": 18.845}, "sites": [["Fe", "1a", 0, 0, 0], ["Fe", "2g", 0, 0, 0.1973], ["Fe", "2g", 0, 0, 0.3937], ["Pt", "2h", 0.5, 0.5, 0.0986], ["Pt", "2h", 0.5, 0.5, 0.296], ["Au", "1d", 0.5, 0.5, 0.5]], "relaxed_in": "r²SCAN", "starting_structure": "a calculated one from the Alexandria database"}, "values": {"log_moment_slope_with_log_volume": 0.41, "hydrostatic_bulk_modulus_GPa": 202}, "ground_state": {"method": "r²SCAN", "program": "dft", "energy_above_hull_meV_per_atom": 28, "magnetic_order": "ferromagnetic", "kind_of_order_is_decided_in_this_method": false}, "notes_on_the_results": {"notes": ["With 2% less and more volume (steps of 0.02 in ln V), and the shape and atoms relaxed, in the same magnetic order, the pressure changes by +4.22 and −3.88 GPa, which is a bulk modulus of 202 GPa. Each 1% of volume changes a by 0.32% and c by 0.36%.", "The integral of the spin density's size, which is 1.90 μB per atom, changes by −0.88% when squeezed and by +0.75% when stretched, so d ln m/d ln V is 0.41. The net moment changes by −0.144 and +0.111 μB per formula unit.", "The remaining notes are on the crystal's structure and ground state.", "The magnetic order is undecided, since the lowest states are too close to rank with confidence."]}, "run_times": {"this_property": ["r²SCAN relaxation in a fixed cell, 7 runs (10 atoms, 676 k-points, spin-polarised): from 19 s (1 step) to 33 s (3 steps) on 16 vCPUs (Intel Xeon), summing to 2.8 min."]}}